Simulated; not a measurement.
{"formula": "GdMg2", "space_group": "Fd-3m", "property": "vacancy", "of": {"defect": "Gd vacancy", "ends_as": "Mg on Gd's site beside a vacancy of Mg", "charge": 0}, "method": {"name": "r²SCAN supercell, relaxed in a fixed cell", "program": "dft", "known_error": "In 25 pure metals the vacancy's energy was 0.3 eV from the measured one on average and up to 1.1 eV off; no alloy or metallic compound was checked, and of magnetic compounds only two oxides, whose O vacancies were 0.3 and 0.9 eV too high."}, "notes": ["It is in an antiferromagnetic supercell of 48 atoms that repeats every 12.1 Å.", "In the compound the chemical potential of Gd is at most its element's, and wherever it is lower, the vacancy costs less by as much.", "The remaining notes are on the crystal's structure and ground state.", "r²SCAN can choose the wrong magnetic order in a metal."], "caution": "The crystal's structure or ground state is in some doubt; see the notes after the results.", "structure": {"origin_choice": 2, "cell": {"a": 8.599}, "sites": [["Gd", "8a", 0.125, 0.125, 0.125], ["Mg", "16d", 0.5, 0.5, 0.5]], "relaxed_in": "r²SCAN", "starting_structure": "a measured one from the Crystallography Open Database"}, "values": {"formation_energy_with_its_atom_put_in_its_element_eV": 1.74, "the_same_with_no_atom_moved_eV": 2.08, "element_as": "ferromagnetic hcp Gd (space group P6_3/mmc)", "change_of_net_moment_muB": 9.3}, "ground_state": {"method": "r²SCAN", "program": "dft", "energy_above_hull_meV_per_atom": 0, "magnetic_order": "antiferromagnetic"}, "notes_on_the_results": {"notes": ["Relaxing moves the nearest atoms: 12 Mg by between 3.46 Å inwards and 0.01 Å outwards; 4 Gd by 0.03 Å inwards on average. One Mg atom moves into the empty site and leaves its own, so the defect is an antisite beside a vacancy of Mg. The distances that shorten by 0.4 Å or more, to under 3.6 Å, are 2 Mg–Mg from 6.80 to 3.49 Å, 2 Mg–Mg from 6.08 to 3.53 Å and 4 Mg–Mg from 5.26 to 3.55 Å.", "A learned potential (PET-OMat) gave DFT its first guess, and found no other low minimum by pushing the atoms around this vacancy. The potential also relaxed nearby atoms of other elements into the empty site. Only its lowest result was a further starting structure for DFT, with one Mg moved in from 3.6 Å away. That led to the lowest form. A form with the site still empty could persist behind a barrier, which wasn't calculated. Such a search can miss a still lower form. Also relaxed: the same site from its first guess, 0.30 eV higher (its largest move is Gd's 0.05 Å).", "The remaining notes are on the crystal's structure and ground state.", "In its magnetic order, a distortion shifts atoms by up to 0.01 Å, which is averaged out in the structure that is given."]}, "run_times": {"this_property": ["The learned potential PET-OMat, relaxations of a supercell with a vacancy (47 atoms, 1 defect position): 25 s on 16 vCPUs (Intel Xeon).", "r²SCAN relaxation in a fixed cell (47 atoms, 16 k-points, spin-polarised, 4 steps): 53 s on 16 vCPUs (Intel Xeon).", "r²SCAN single point, 3 runs (spin-polarised): from 34 s (12 atoms, 500 k-points) to 7.5 min (47 atoms, 5×5×5 k-mesh) on 16 vCPUs (Intel Xeon), summing to 9.3 min.", "r²SCAN single point (12 atoms, 64 k-points, spin-polarised): 29 s on 4 vCPUs (Intel Xeon).", "r²SCAN relaxation in a fixed cell, 2 runs (16 k-points, spin-polarised, 4 steps): 2.3 min (47 atoms) and 3.3 min (48 atoms) on 16 vCPUs (Intel Xeon).", "r²SCAN single point (47 atoms, 5×5×5 k-mesh, spin-polarised): 12 min on 32 vCPUs (Intel Xeon).", "r²SCAN single point (47 atoms, 16 k-points, spin-polarised): 8.4 min on 4 vCPUs (Intel Xeon).", "Together these used 11 vCPU-hours.", "Its runs, timed or not, include those on the perfect crystal, but not any shared ones behind its element's energy.", "Besides those, the learned potential PET-OMat, relaxations with an atom of another element moved into the empty site: 5 min on 16 vCPUs (AMD EPYC), for 64 vacancies at once."]}}